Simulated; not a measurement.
{"formula": "Ti3GaC2", "space_group": "P6_3/mmc", "property": "vacancy", "of": {"defect": "Ga vacancy", "charge": 0}, "method": {"name": "r²SCAN supercell, relaxed in a fixed cell", "program": "dft", "known_error": "In 25 pure metals the vacancy's energy was 0.3 eV from the measured one on average and up to 1.1 eV off; no alloy or metallic compound was checked, and of magnetic compounds only two oxides, whose O vacancies were 0.3 and 0.9 eV too high."}, "notes": ["It is in a supercell of 108 atoms that repeats every 9.2 Å.", "In the compound the chemical potential of Ga is at most its element's, and wherever it is lower, the vacancy costs less by as much."], "structure": {"cell": {"a": 3.078, "c": 18.247}, "sites": [["Ti", "2a", 0, 0, 0], ["Ti", "4f", "1/3", "2/3", 0.1296], ["Ga", "2b", 0, 0, 0.25], ["C", "4f", "1/3", "2/3", 0.5709]], "relaxed_in": "r²SCAN", "starting_structure": "a calculated one from the Materials Cloud three-dimensional crystals database, as copied in the data set Massive Atomic Diversity"}, "values": {"formation_energy_with_its_atom_put_in_its_element_eV": 2.7, "the_same_with_no_atom_moved_eV": 2.79, "element_as": "α-Ga (space group Cmce)", "change_of_net_moment_muB": 0.0}, "ground_state": {"method": "r²SCAN", "program": "dft", "energy_above_hull_meV_per_atom": 0, "magnetic_order": "none"}, "notes_on_the_results": {"notes": ["Relaxing moves the nearest atoms: 6 Ti by 0.02 Å outwards on average; 6 Ga by 0.05 Å outwards on average.", "A learned potential (PET-OMat) gave DFT its first guess, and found no other low minimum by pushing the atoms around this vacancy."]}, "run_times": {"this_property": ["The learned potential PET-OMat, relaxations of a supercell with a vacancy (107 atoms, 1 defect position): 69 s on 16 vCPUs (Intel Xeon).", "r²SCAN relaxation in a fixed cell, 2 runs (18 k-points, 4 steps): 7.6 min (107 atoms) and 7.9 min (108 atoms) on 16 vCPUs.", "r²SCAN single point, 5 runs: from 13 s (12 atoms, 1,764 k-points) to 12 min (107 atoms, 196 k-points) on 16 vCPUs, summing to 25 min.", "r²SCAN single point (12 atoms, 162 k-points): 6 s on 4 vCPUs (Intel Xeon).", "Together these used 11 vCPU-hours.", "Its runs, timed or not, include those on the perfect crystal, but not any shared ones behind its element's energy."]}}